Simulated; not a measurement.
{"formula": "CaVO3", "space_group": "P-1", "property": "band gap and magnetic moments under pressure", "method": {"name": "r²SCAN+U (U = 1 eV on V), from cells of slightly less and more volume with the shape and atoms relaxed, at 0 K", "program": "dft", "known_error": "In our tests of r²SCAN on nine mostly stiff crystals without moments, the gap's dE/d ln V was on average 1.0 eV from the measured one and its dE/dP 7 meV per GPa, though a soft crystal's error per GPa can be many times that, and those tests say nothing of a magnet's slopes."}, "notes": ["The remaining notes are on the crystal's structure and ground state.", "r²SCAN+U can choose the wrong magnetic order, or give one to a crystal that really has none.", "A U can give moments to a compound with one d electron that really has none, as it does the metal SrVO₃, and VO₂, whose ions really pair."], "caution": "The crystal's structure or ground state is in some doubt; see the notes after the results.", "structure": {"cell": {"a": 5.181, "b": 5.254, "c": 5.745, "alpha": 62.97, "beta": 65.97, "gamma": 61.8}, "sites": [["Ca", "2i", 0.1436, 0.1322, 0.0939], ["V", "2i", 0.3544, 0.3322, 0.4599], ["O", "2i", 0.0826, 0.4678, 0.2763], ["O", "2i", 0.3088, 0.9367, 0.7155], ["O", "2i", 0.4925, 0.6859, 0.274]], "relaxed_in": "r²SCAN+U (U = 1 eV on V)", "starting_structure": "a calculated one from the Alexandria database"}, "values": {"gap_slope_with_pressure_meV_per_GPa": -21.3, "gap_slope_with_log_volume_eV": 2.85, "least_direct_gap_slope_with_log_volume_eV": 2.79, "log_moment_slope_with_log_volume": 0.32, "hydrostatic_bulk_modulus_GPa": 134}, "ground_state": {"method": "r²SCAN+U", "program": "dft", "energy_above_hull_meV_per_atom": 65, "band_gap_eV": 1.31, "magnetic_order": "ferromagnetic", "kind_of_order_is_decided_in_this_method": false}, "notes_on_the_results": {"notes": ["With 2% less and more volume (steps of 0.02 in ln V), and the shape and atoms relaxed, in the same magnetic order, the pressure changes by +2.84 and −2.51 GPa, which is a bulk modulus of 134 GPa. Each 1% of volume changes a by 0.23%, b by 0.28% and c by 0.36%, and the angles too.", "The r²SCAN+U gap changes by −54 meV when squeezed and by +59 meV when stretched, so dE/d ln V is 2.85 eV and dE/dP is −21.3 meV per GPa.", "The least direct gap changes by −54 meV when squeezed and by +57 meV when stretched, so its dE/d ln V is 2.79 eV and its dE/dP is −20.9 meV per GPa.", "The integral of the spin density's size, which is 0.24 μB per atom, changes by −0.63% when squeezed and by +0.63% when stretched, so d ln m/d ln V is 0.32. The net moment doesn't change.", "The remaining notes are on the crystal's structure and ground state.", "The crystal lies 65 meV per atom above another structure of this formula, one from the Materials Project in space group P2_1/c.", "The magnetic order is undecided, since the lowest states are too close to rank with confidence.", "The gap depends on the order: in r²SCAN+U and on the same k-points, another state, with opposed spins and no net moment, has a gap that is 0.12 eV wider."]}, "run_times": {"this_property": ["r²SCAN+U relaxation in a fixed cell, 11 runs (10 atoms, 7×7×7 k-mesh, spin-polarised): from 21 s (1 step) to 58 s (6 steps) on 16 vCPUs (AMD EPYC), summing to 8.1 min.", "r²SCAN+U single point with band energies, 3 runs (10 atoms, 7×7×7 k-mesh, bands at 131 k-points, spin-polarised): 19 to 23 s each on 16 vCPUs (AMD EPYC), summing to 62 s.", "Together these used 2.4 vCPU-hours."]}}